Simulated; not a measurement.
{"formula": "SrHfN2", "space_group": "R-3m", "property": "point defect", "of": {"defect": "Hf vacancy"}, "method": {"name": "HSE06 supercell at one k-point, with the atoms held where r²SCAN left them after a search in PBEsol, and corrected for its size", "program": "VASP 6.6.1, with our DFT code for the band gap and the permittivities, our DFT code for the step to the valence-band top, and pydefect 0.10.1 for the correction", "known_error": "This sort of defect wasn't checked systematically, but donors' levels deeper than 0.1 eV were 0.3 eV from measured ones on average, and anion vacancies' 0.5 eV. Any check of this hybrid's levels against measurement, here or in the notes, used r²SCAN's step from the supercell's highest filled level to the valence-band top. None was repeated with the hybrid's own step, which is used here. That step is calculated in our DFT code, and is taken to be the same in VASP."}, "notes": ["Charges from +4 to −4 were calculated, in a supercell of 64 atoms whose images lie 9.7 Å apart. There, at one mean-value k-point, away from Γ, VASP relaxed 35 defect structures with PBEsol, and then, with r²SCAN, the best at each charge that the defect held. A relaxation stops, often at its first step in the second functional, once it is predicted to gain under 4 meV more in the first or 8 meV in the second, and that gain is counted. One that runs out of steps may have up to 50 meV left. The size correction (after Kumagai and Oba) uses a static permittivity of 39 to 143 by axis.", "The remaining notes are on the crystal's structure and ground state.", "A real form can lie above another if it is made at high pressure or temperature. DFT can also misrank two forms, as r²SCAN puts rutile above anatase, and hcp Co above bcc."], "caution": "Some of these results are doubtful; see the notes after them.", "values": {"host_band_gap_eV": 1.19, "stable_charges": [4, 2, -4], "further_charges_may_be_stable": true, "transition_levels": [{"charges": "+4/+2", "above_valence_band_eV": 0.43, "below_conduction_band_eV": 0.76}, {"charges": "+2/-4", "above_valence_band_eV": null, "below_conduction_band_eV": null}]}, "structure": {"cell": {"a": 3.341, "c": 17.712}, "sites": [["Sr", "3a", 0, 0, 0], ["Hf", "3b", 0, 0, 0.5], ["N", "6c", 0, 0, 0.2328]], "relaxed_in": "r²SCAN", "starting_structure": "a calculated one from the Materials Project"}, "ground_state": {"method": "r²SCAN", "program": "our DFT code", "energy_above_hull_meV_per_atom": 17, "magnetic_order": "none"}, "notes_on_the_results": {"notes": ["VASP then ran HSE06 on ten of the defect's structures and on the perfect cell, with the atoms held. Those are the states that were stable in r²SCAN or might become so, and the hybrid hasn't tested any other charge. The valence-band top is the perfect cell's highest level, moved by HSE06's own step from its k-point to the true top, and the gap of 1.2 eV is HSE06's by our DFT code. These values leave out spin–orbit coupling, which narrows the ground state's gap by 0.04 eV. The step from the perfect cell's highest filled level to the valence-band top is 0.46 eV, by two HSE06 runs in our DFT code on r²SCAN's structures: the perfect supercell at its one k-point, and the crystal's own cell on a k-mesh. Having only one k-point shifts that level, usually downwards through the exact exchange, and counting the step from it cancels that error.", "A hybrid can put a charge's structures and spins in another order than r²SCAN does, and tends to favour bonds between anions. So any other one that r²SCAN had relaxed was to be repeated too, if by r²SCAN's differences of energy it would come within 0.2 eV of being stable in HSE06, or within 0.8 eV where it has more such bonds than r²SCAN's choice. That added one run, at a charge of +3. For the charge of +3, a state with one more such bond lies 0.16 eV below the first one that HSE06 ran, and takes its place. r²SCAN had put it 0.14 eV above its own choice.", "As the Fermi level rises through the gap, the defect's charge goes from +4 to +2, then −4. (+4/+2) lies 0.43 eV above the valence-band top and 0.76 eV below the conduction-band bottom. It takes more than one electron at once (negative U), and there the charge +3 lies 0.34 eV higher.", "At a charge of −4, its 6 nearest N (at first 2.26 Å away) move about 0.25 Å outwards. At a charge of +2, one N atom nearby moves 2.0 Å, and then has 2 N at 1.34 Å. At a charge of +4, one N atom nearby moves 3.1 Å, into the empty site, and then has 3 N at 1.37 Å.", "At a charge of +2, HSE06 leaves a force of 1.2 eV/Å, net of any in the perfect cell, on an atom, so that state might gain up to some tenths of an eV by relaxing.", "At a charge of −2 or above, the vacancy's holes can bond the anions around it in many ways. So further starting structures brought those anions together, or moved one towards the empty site. The most promising new structures, if any, were also relaxed in r²SCAN, and count where it finds them clearly lower. A still lower one isn't ruled out. That near the conduction-band bottom, and at so high a charge, (+2/−4) may not lie in the gap at all, given the error of the correction for the cell's size.", "At a charge of +4 it has in effect become N on Hf's site beside a vacancy of N. No barrier to that change was calculated, so a plain vacancy may persist, with other levels. Only the nearest neighbours are listed, so longer bonds may be left out.", "The study in r²SCAN has these doubts, which the hybrid hasn't tested. With the Fermi level at the conduction-band bottom, Sr on Hf's site and a distant vacancy of Sr together may cost less, so there this vacancy may turn into such a pair.", "Separate calculations, on this crystal or similar ones, suggest that, at a charge of −1, −2, −3 or −4, the vacancy may have a lower structure than this search found, in which an atom of another element has left its own site for the empty one. So the values that this is estimated to change most aren't given, and others may be off by some tenths of an eV. The other values and notes are for the structures that were found, which may persist behind a barrier that wasn't calculated.", "The remaining notes are on the crystal's structure and ground state.", "The crystal lies 17 meV per atom above another structure of this formula, one from the Materials Project in space group P4/nmm.", "At its size, the gap in r²SCAN is typically 20 to 40% too narrow, by our tests, and can be under half the real one."]}, "run_times": {"this_property": ["Our DFT code, r²SCAN single point (4 atoms, 196 k-points): 7 s on 4 vCPUs (Intel Xeon).", "Our DFT code, HSE06 single point (4 atoms, 256 k-points): 21 s on 16 vCPUs (AMD EPYC).", "Our DFT code, r²SCAN single point with band energies (4 atoms, 432 k-points, bands at 4 k-points): 10 s on 4 vCPUs (Intel Xeon).", "Our DFT code, r²SCAN DFPT Γ-point phonons, permittivity and Born charges with their ground state (4 atoms, 400 k-points, 1,350-point k-mesh for the density and further k-points of its own for the field's response): 3.5 min on 4 vCPUs (AMD EPYC).", "pydefect, finite-size charge corrections, 53 runs: 2 to 7 s each on 4 vCPUs, summing to 2.1 min.", "Our DFT code, HSE06 single point of the perfect supercell for the step to the valence-band top (64 atoms, 1 k-point): 48 s on 16 vCPUs (Intel Xeon).", "Our DFT code, HSE06 single point with band edges for the step to the valence-band top (4 atoms, 405 k-points): 37 s on 16 vCPUs (Intel Xeon).", "Its runs, timed or not, include those on the perfect crystal, and the semilocal search for the defect's structures."]}}